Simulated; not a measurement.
{"formula": "BiWO4F", "space_group": "C2/m", "property": "lattice thermal conductivity", "of": {"temperature_K": 300}, "method": {"name": "the phonons' Boltzmann equation by relaxation times, with three-phonon and isotope scattering, and wave-like tunnelling between branches, on forces from r²SCAN", "program": "The DFT code and phono3py 4.13, with our own scripts for the force constants", "known_error": "In our tests near 300 K, some in PBEsol, crystals that were too anharmonic for this method or had imaginary modes came out at 0.3 to 4 times the measured value."}, "notes": ["The crystal is taken as perfectly ordered, and any mixing of its elements on one kind of site, as in a solid solution, would usually lower the conductivity, and greatly if their masses differ widely.", "Wavevectors q are in the reciprocal axes of the conventional cell.", "The vibrations are calculated without spin–orbit coupling, which can shift them with such heavy atoms.", "The remaining notes are on the crystal's structure and ground state.", "With spin–orbit coupling a gap in r²SCAN is usually too narrow, so it needn't be nearer the real one than the gap without."], "caution": "Some of these results are doubtful; see the notes after them.", "structure": {"cell": {"a": 9.812, "b": 7.468, "c": 7.184, "beta": 107.96}, "sites": [["Bi", "4i", 0.2009, 0, 0.1318], ["W", "4i", 0.3493, 0, 0.7108], ["O", "4i", 0.25, 0, 0.4574], ["O", "4i", 0.4665, 0, 0.2572], ["O", "8j", 0.1946, 0.3103, 0.1673], ["F", "4i", 0.0105, 0, 0.8266]], "relaxed_in": "r²SCAN", "starting_structure": "a calculated one from the Alexandria database"}, "values": {"conductivity_W_per_m_K": null}, "ground_state": {"method": "r²SCAN", "program": "dft", "energy_above_hull_meV_per_atom": 41, "magnetic_order": "none"}, "notes_on_the_results": {"notes": ["The conductivity isn't settled, since the fitted force constants give imaginary phonons, among them one of 7i cm⁻¹ at q = (1/6, 0, −1/6) (in the Brillouin zone of C2/m), moving the atoms mostly along b, with 37% of its kinetic energy on W, 37% on Bi and 21% on O, which may be the fit's error or a real instability.", "With the imaginary modes simply left out, phono3py gives 0.80 W/(m K) at 300 K, as a mean over directions, with principal values from 0.64 to 0.89. That is by relaxation times and tunnelling, and without four-phonon scattering. It may be far off, and counts as no value. In our test in DFT, five real crystals with modes of up to 110i cm⁻¹ came out at 0.3 to 1.9 times their measured conductivities.", "A separate calculation of its harmonic spectrum, by frozen waves, found no imaginary mode at its own wavevectors.", "The remaining notes are on the crystal's structure and ground state.", "Without spin–orbit coupling, a wide gap in r²SCAN of an oxide of Bi is typically within about 10% of the measured edge of absorption."]}, "run_times": {"this_property": ["Drawing of randomly displaced supercells: 1 s on 4 vCPUs (AMD EPYC).", "r²SCAN single point, 56 runs: from 7 s (56 atoms, 2×2×2 k-mesh) to 30 s (70 atoms, 9 k-points) on 16 vCPUs, summing to 14 min.", "r²SCAN single point, 48 runs: from 18 s (56 atoms, 2 k-points) to 61 s (42 atoms, 2×2×2 k-mesh) on 4 vCPUs (Intel Xeon), summing to 27 min.", "r²SCAN DFPT permittivity and Born charges with their ground state (14 atoms, 45 k-points, further k-points of its own for the field's response): 15 s on 16 vCPUs (Intel Xeon).", "phono3py, harmonic phonons, after a fit of force constants to given forces (14 atoms, 630 q-points): 83 s on 16 vCPUs (AMD EPYC).", "phono3py, phonon Boltzmann transport by relaxation times with three-phonon scattering, after a fit of force constants to given forces (14 atoms, 630 q-points): 3.5 min on 16 vCPUs (AMD EPYC).", "Together these used 6.9 vCPU-hours."]}}